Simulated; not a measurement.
{"formula": "Ca6AuN3Br2", "space_group": "P-3m1", "property": "band gap", "method": {"name": "HSE06, without phonons or spin–orbit coupling, but for the values that name the coupling", "program": "dft", "known_error": "In our tests on 150 semiconductors to which it gave 1 to 4 eV, HSE06 missed the measured gap by 0.3 eV on average, and was up to about 1 eV too narrow in ionic ones."}, "notes": ["The change that spin–orbit coupling makes to the gap is from HSE06 made self-consistent with it.", "In our tests on 16 gaps under 4 eV, HSE06 with the coupling was 0.2 eV narrower than measured on average, and it can be 1 eV narrower in an ionic crystal."], "values": {"band_gap_eV": 1.6, "gap_type": "direct", "valence_top_at": "L", "conduction_bottom_at": "L", "least_direct_gap_eV": 1.6, "band_gap_with_spin_orbit_eV": 1.49, "least_direct_gap_with_spin_orbit_eV": 1.49}, "structure": {"cell": {"a": 3.682, "c": 20.748}, "sites": [["Ca", "2c", 0, 0, 0.2271], ["Ca", "2d", "1/3", "2/3", 0.1095], ["Ca", "2d", "1/3", "2/3", 0.5586], ["Au", "1a", 0, 0, 0], ["N", "1b", 0, 0, 0.5], ["N", "2d", "1/3", "2/3", 0.8309], ["Br", "2d", "1/3", "2/3", 0.3343]], "relaxed_in": "r²SCAN", "starting_structure": "a calculated one, made by putting other elements into a structure from the Materials Project or the Crystallography Open Database and relaxing it with the learned potential PET-OMat"}, "ground_state": {"method": "r²SCAN", "program": "dft", "energy_above_hull_meV_per_atom": 7, "band_gap_eV": 1.17, "band_gap_with_spin_orbit_eV": 1.09, "magnetic_order": "none"}, "run_times": {"this_property": ["HSE06 single point with band energies, 2 runs (12 atoms): 7 s (25 k-points, bands at 1 k-point) and 40 s (144 k-points, bands at 4 k-points) on 16 vCPUs (AMD EPYC).", "HSE06+SOC single point with band energies (12 atoms, 25 k-points, bands at 1 k-point): 98 s on 16 vCPUs (Intel Xeon).", "Together these used 39 vCPU-minutes."]}}